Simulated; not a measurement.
{"formula": "FeBr2F2", "space_group": "Cmmm", "property": "orbital make-up of the electronic states", "method": {"name": "r²SCAN+U+rVV10 (U = 2.5 eV on Fe), with Löwdin's projections of the states", "program": "our DFT code", "known_error": "In our tests on eleven compounds of Cr to Ni, VASP's U, which acts on other orbitals than our DFT code's, gave the d states 1 to 9 points more of the valence edge, in one made the lowest empty state another band's, and moved the d states' centre up by up to 0.4 eV and the anion's p down by up to 0.6 in the five where those were compared, while another choice of orbitals often changes a share by 10 to 60% of itself."}, "notes": ["Our DFT code projects the states on free atoms' orbitals, made orthogonal by Löwdin's method, and our own script averages over energy, so counts and shares are approximate.", "A shell's centre is the mean energy of the middle 80% of its filled states, over all its element's atoms, and its marks are the means around their 10% and 90% points. Its count includes its share of the bonds, so a formally empty shell has one too.", "What a shell has below the lowest energy that is counted, as in the 2s bands of N, O and F, is left out, so its count can be short.", "Energies are from the Fermi level, and states are counted down to −12 eV. A shell may have gaps between its marks, so its centre is a mean and needn't be a level. Weight in a distant band can pull a mark far out, and the centre too.", "The U lowers the filled states of the shell that it acts on and raises the empty ones, so these figures depend on its size.", "Densities of states are of both spins, and are converged to about 5%, except beside narrow peaks and in dips. Those at the Fermi level are averaged over about 0.1 eV, so beside a steep edge they take in its tail.", "The rest of the states lies in shells that aren't named, such as most elements' outer s, or in no orbital, as between the atoms. Most metals' empty p shells aren't projected on, so their neighbours' counts and shares take in part of that weight.", "These states are calculated without spin–orbit coupling, which would split Br 4p.", "The remaining notes are on the crystal's structure and ground state.", "r²SCAN+U+rVV10 can choose the wrong magnetic order, or give one to a crystal that really has none."], "caution": "The crystal's structure or ground state is in some doubt; see the notes after the results.", "values": {"filled_shells": {"Fe 3d": {"electrons_per_atom": 5.7, "centre_eV": -7.49, "lower_mark_eV": -9.1, "upper_mark_eV": -3.7}, "Br 4p": {"electrons_per_atom": 5.2, "centre_eV": -2.39, "lower_mark_eV": -4.5, "upper_mark_eV": -1.1}, "F 2p": {"electrons_per_atom": 5.6, "centre_eV": -5.43, "lower_mark_eV": -7.4, "upper_mark_eV": -3.6}}, "states_at_the_fermi_level_per_eV_per_atom": 0.12, "mean_states_per_eV_per_atom_in_ranges_from_the_fermi_level": {"−1.5 to 0 eV": 0.31, "−0.3 to 0 eV": 0.11, "0 to 0.3 eV": 0.13, "0 to 1.5 eV": 0.62}, "shares_at_the_fermi_level_percent": {"Br 4p": 86, "Fe 3d": 11, "F 2p": 1, "the rest": 2}, "states_at_the_fermi_level_per_eV_per_atom_of_its_element": {"Fe 3d": 0.065, "Br 4p": 0.25, "F 2p": 0.002}}, "structure": {"cell": {"a": 7.756, "b": 8.761, "c": 2.936}, "sites": [["Fe", "2a", 0, 0, 0], ["Br", "4i", 0, 0.2909, 0], ["F", "4h", 0.1644, 0, 0.5]], "relaxed_in": "r²SCAN+U+rVV10 (U = 2.5 eV on Fe)", "starting_structure": "a calculated one, made by putting other elements into a structure from the Materials Project or the Crystallography Open Database and relaxing it with the learned potential PET-OMat"}, "ground_state": {"method": "r²SCAN+U+rVV10", "program": "our DFT code", "energy_above_hull_meV_per_atom": 140, "magnetic_order": "antiferromagnetic"}, "notes_on_the_results": {"notes": ["Within 1.5 eV of the Fermi level the density of states, per eV and atom and averaged over about 0.1 eV, is highest (1.74) at +1.05 eV. It stays above half of that from +0.88 to +1.28 eV. Within 1.5 eV of the Fermi level it is lowest (0.097) at −0.45 eV.", "The remaining notes are on the crystal's structure and ground state.", "The electrons with a U may settle in several states, and this is the lowest that a search found in this cell.", "The crystal comes out as a metal with its U, which suits insulators: a U favours moments, and an order of charges or orbitals that would open a gap can be missed."]}, "run_times": {"this_property": ["Our DFT code, r²SCAN+U+rVV10 single point with density of states (10 atoms, 216 k-points, 1,584-point k-mesh for the density of states, spin-polarised): 2.2 min on 16 vCPUs (Intel Xeon)."]}}